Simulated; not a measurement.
{"formula": "Nb4W3Rh", "space_group": "Pmmm", "property": "electric field gradients and quadrupole couplings", "method": {"name": "r²SCAN", "program": "dft", "known_error": "In our tests on 74 crystals, 83 quadrupole couplings of various elements lay typically 10% from the measured ones, and within 25% four times in five, though small ones can be far off."}, "notes": ["The gradients are for atoms at rest. Vzz is the tensor's principal value of largest size. A coupling is the size of eQVzz/h, for the isotope's tabulated quadrupole moment Q (Stone, IAEA, INDC(NDS)-0833, 2021). A site's number counts its element's sites in the structure's order.", "Spin–orbit coupling is left out, which can move the gradients at and beside W. In our tests it moved some heavy elements' by next to nothing, and Bi's in Bi₂Se₃ by over half.", "We haven't compared a gradient at W1 and W2 with measurement, so the known error doesn't cover it."], "caution": "Some of these results are doubtful; see the notes after them.", "values": {"sites": {"Nb1": {"Vzz_1e21_V_per_m2": 1.62, "asymmetry": 0.71, "Vzz_axis": "along a", "isotope": "93Nb", "quadrupole_coupling_size_MHz": 12.6, "highest_NQR_line_MHz": 2.0}, "Nb2": {"Vzz_1e21_V_per_m2": 5.23, "asymmetry": 0.34, "Vzz_axis": "along b", "isotope": "93Nb", "quadrupole_coupling_size_MHz": 40.5, "highest_NQR_line_MHz": 6.68}, "Nb3": {"Vzz_1e21_V_per_m2": 2.12, "asymmetry": 0.77, "Vzz_axis": "along c", "isotope": "93Nb", "quadrupole_coupling_size_MHz": 16.4, "highest_NQR_line_MHz": 2.6}, "W1": {"Vzz_1e21_V_per_m2": 3.45, "asymmetry": 0.03}, "W2": {"Vzz_1e21_V_per_m2": -10.5, "asymmetry": 0.3}, "Rh": {"Vzz_1e21_V_per_m2": 7.31, "asymmetry": 0.49}}}, "structure": {"cell": {"a": 3.23, "b": 4.559, "c": 9.039}, "sites": [["Nb", "1a", 0, 0, 0], ["Nb", "1c", 0, 0, 0.5], ["Nb", "2r", 0, 0.5, 0.2503], ["W", "1f", 0.5, 0.5, 0], ["W", "2s", 0.5, 0, 0.2542], ["Rh", "1h", 0.5, 0.5, 0.5]], "relaxed_in": "r²SCAN", "starting_structure": "a calculated one from the Alexandria database"}, "ground_state": {"method": "r²SCAN", "program": "dft", "energy_above_hull_meV_per_atom": 58, "magnetic_order": "none"}, "notes_on_the_results": {"notes": ["By Löwdin's projections, Nb1's d orbitals hold 4.34 electrons, and dxy + dx²−y² − (dxz + dyz)/2 − dz² is −0.01, with z along the axis of Vzz; Nb2's d orbitals hold 4.23 electrons, and dxy + dx²−y² − (dxz + dyz)/2 − dz² is +0.29, with z along the axis of Vzz; Nb3's d orbitals hold 4.27 electrons, and dxy + dx²−y² − (dxz + dyz)/2 − dz² is +0.11, with z along the axis of Vzz. These counts move charge from anions to cations, so they compare only between sites with like neighbours, and to about 0.03 electron. A positive imbalance makes Vzz more positive, but uneven p orbitals, which aren't counted, often outweigh it.", "At W1, W2 and Rh, a coarser mesh of k-points may change the gradient by up to a quarter, or by 0.04 × 10²¹ V/m² where it is small."]}, "run_times": {"this_property": ["r²SCAN single point with electric field gradients, 2 runs (8 atoms): 12 s (1,400 k-points) and 13 s (2,964 k-points) on 16 vCPUs (AMD EPYC).", "r²SCAN single point (8 atoms, 640 k-points): 40 s on 4 vCPUs (AMD EPYC).", "Together these used 9.3 vCPU-minutes."]}}